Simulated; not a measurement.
{"formula": "NiSc2SnO6", "space_group": "R3", "property": "orbital make-up of the electronic states", "method": {"name": "r²SCAN+U (U = 2.4 eV on Ni), with Löwdin's projections of the states", "program": "our DFT code", "known_error": "In our tests on eleven compounds of Cr to Ni, VASP's U, which acts on other orbitals than our DFT code's, gave the d states 1 to 9 points more of the valence edge, in one made the lowest empty state another band's, and moved the d states' centre up by up to 0.4 eV and the anion's p down by up to 0.6 in the five where those were compared, while another choice of orbitals often changes a share by 10 to 60% of itself."}, "notes": ["Our DFT code projects the states on free atoms' orbitals, made orthogonal by Löwdin's method, and our own script averages over energy, so counts and shares are approximate.", "A shell's centre is the mean energy of the middle 80% of its filled states, over all its element's atoms, and its marks are the means around their 10% and 90% points. Its count includes its share of the bonds, so a formally empty shell has one too.", "What a shell has below the lowest energy that is counted, as in the 2s bands of N, O and F, is left out, so its count can be short.", "Energies are from the valence-band top, and states are counted down to −12 eV, or −17 for Sn 5s. A shell may have gaps between its marks, so its centre is a mean and needn't be a level. Weight in a distant band can pull a mark far out, and the centre too.", "The U lowers the filled states of the shell that it acts on and raises the empty ones, so these figures depend on its size.", "The shares of the highest filled and the lowest empty state are means over any states that are degenerate with them. Those within 0.3 eV can differ, since a flatter band nearby can outweigh that state.", "The d shell of Sc is wide enough to take in part of the neighbours' states, so its weight in the filled states can be too high.", "These states are calculated without spin–orbit coupling, which would split Sn 5p.", "The remaining notes are on the crystal's structure and ground state.", "In our tests on oxides of divalent Mn or Ni, the gap in r²SCAN with a U was mostly too narrow, by up to 1.8 eV.", "r²SCAN+U can choose the wrong magnetic order, or give one to a crystal that really has none."], "caution": "Some of these results are doubtful; see the notes after them.", "values": {"filled_shells": {"Ni 3d": {"electrons_per_atom": 8.2, "centre_eV": -2.23, "lower_mark_eV": -4.5, "upper_mark_eV": -0.4}, "Sc 3d": {"electrons_per_atom": 1.2, "centre_eV": -2.67, "lower_mark_eV": -4.8, "upper_mark_eV": -1.0}, "Sn 5s": {"electrons_per_atom": 0.6, "centre_eV": -6.35, "lower_mark_eV": -6.6, "upper_mark_eV": -3.6}, "Sn 5p": {"electrons_per_atom": 0.9, "centre_eV": -3.82, "lower_mark_eV": -4.8, "upper_mark_eV": -1.9}, "O 2p": {"electrons_per_atom": 5.1, "centre_eV": -2.17, "lower_mark_eV": -4.5, "upper_mark_eV": -0.5}}, "shares_within_0.3_eV_of_the_valence_band_top_percent": {"O 2p": 73, "Ni 3d": 21, "Sc 3d": 3, "the rest": 3}, "shares_within_0.3_eV_of_the_conduction_band_bottom_percent": {"Sn 5s": 25, "O 2p": 17, "Sc 3d": 9, "Ni 3d": 4, "Sn 5p": 1, "the rest": 44}, "shares_of_the_highest_filled_state_percent": {"O 2p": 74, "Ni 3d": 21, "Sc 3d": 2, "the rest": 2}, "shares_of_the_lowest_empty_state_percent": {"Sn 5s": 25, "O 2p": 16, "Sc 3d": 6, "Sn 5p": 1, "the rest": 53}}, "structure": {"cell": {"a": 5.283, "c": 14.205}, "sites": [["Ni", "3a", 0, 0, 0], ["Sc", "3a", 0, 0, 0.2093], ["Sc", "3a", 0, 0, 0.7071], ["Sn", "3a", 0, 0, 0.4995], ["O", "9b", 0.0036, 0.7041, 0.6002], ["O", "9b", 0.0086, 0.3076, 0.1015]], "relaxed_in": "r²SCAN+U (U = 2.4 eV on Ni)", "starting_structure": "a calculated one from the Alexandria database"}, "ground_state": {"method": "r²SCAN+U", "program": "our DFT code", "energy_above_hull_meV_per_atom": 59, "magnetic_order": "antiferromagnetic"}, "notes_on_the_results": {"notes": ["The rest of the states lies in shells that aren't named, such as most elements' outer s, or in no orbital, as between the atoms. At the conduction-band bottom it is so large that the named shells are a poor description. Most metals' empty p shells aren't projected on, so their neighbours' counts and shares take in part of that weight."]}, "run_times": {"this_property": ["Our DFT code, r²SCAN+U single point with density of states (20 atoms, 6×6×6 k-mesh, 12×12×12 k-mesh for the density of states, spin-polarised): 3.3 min on 16 vCPUs (AMD EPYC)."]}}